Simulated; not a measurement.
{"formula": "Mg6Ir5Zn", "space_group": "Cmmm", "property": "Mössbauer parameters", "of": {"nucleus": "193Ir"}, "method": {"name": "r²SCAN", "program": "dft", "known_error": "These runs use's own PAW data, which differ from the ground state's."}, "notes": ["Spin–orbit coupling is left out, which can move the gradients at and beside Ir. In our tests it moved some heavy elements' by next to nothing, and Bi's in Bi₂Se₃ by over half."], "caution": "Some of these results are doubtful; see the notes after them.", "structure": {"cell": {"a": 4.365, "b": 13.116, "c": 6.272}, "sites": [["Mg", "4k", 0, 0, 0.2414], ["Mg", "8n", 0, 0.3289, 0.245], ["Ir", "2b", 0.5, 0, 0], ["Ir", "4i", 0, 0.1636, 0], ["Ir", "4j", 0, 0.1616, 0.5], ["Zn", "2c", 0.5, 0, 0.5]], "relaxed_in": "r²SCAN", "starting_structure": "a calculated one from the Alexandria database"}, "values": {"sites": {"Ir1": {"isomer_shift_mm_per_s": 0.05, "quadrupole_splitting_mm_per_s": 2.69, "Vzz_1e21_V_per_m2": 17.4, "asymmetry": 0.0, "Vzz_axis": "along c"}, "Ir2": {"isomer_shift_mm_per_s": -0.29, "quadrupole_splitting_mm_per_s": -0.09}, "Ir3": {"isomer_shift_mm_per_s": -0.13, "quadrupole_splitting_mm_per_s": -1.54, "Vzz_1e21_V_per_m2": -9.96, "asymmetry": 0.02, "Vzz_axis": "along c"}}, "mean_isomer_shift_mm_per_s": -0.16}, "ground_state": {"method": "r²SCAN", "program": "dft", "energy_above_hull_meV_per_atom": 76, "magnetic_order": "none"}, "notes_on_the_results": {"notes": ["The parameters are for atoms at rest. Velocities are for the γ ray of 73 keV. The splitting has the sign of eQVzz, for the ground level's tabulated quadrupole moment Q of +751 mb (Stone, IAEA, INDC(NDS)-0833, 2021). A site's number counts its element's sites in the structure's order.", "At Ir2, a coarser mesh of k-points changes the quadrupole splitting by 0.05 mm/s.", "So its gradient, in 10²¹ V/m², isn't given as a value: Vzz = −0.61 along a and η = 0.15.", "By Löwdin's projections in the DFT code, Ir1's d orbitals hold 8.66 electrons, and dxy + dx²−y² − (dxz + dyz)/2 − dz² is −0.16, with z along the axis of Vzz; Ir2's d orbitals hold 8.61 electrons, and dxy + dx²−y² − (dxz + dyz)/2 − dz² is 0.00, with z along the axis of Vzz; Ir3's d orbitals hold 8.67 electrons, and dxy + dx²−y² − (dxz + dyz)/2 − dz² is +0.05, with z along the axis of Vzz. These counts move charge from anions to cations, so they compare only between sites with like neighbours, and to about 0.03 electron. A positive imbalance makes Vzz more positive, but uneven p orbitals, which aren't counted, often outweigh it.", "The isomer shift is against Ir metal, from the density at the nucleus by a straight line that is fitted to the measured shifts of 7 sites. So few sites make the known error itself unsure, and five of them are complex ions, which we calculated in salts of our own choice."]}, "run_times": {"this_property": ["r²SCAN single point with electric field gradients (12 atoms, 1,050 k-points): 1.8 min on 4 vCPUs (Intel Xeon).", "r²SCAN single point with electric field gradients on a coarser k-mesh as a check (12 atoms, 480 k-points): 98 s on 4 vCPUs (Intel Xeon).", "r²SCAN single point (12 atoms, 480 k-points): 74 s on 4 vCPUs (Intel Xeon).", "Together these used 19 vCPU-minutes."]}}